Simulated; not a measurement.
{"formula": "Rb2Li14Pd3O14", "space_group": "Immm", "property": "relaxed structure and formation energy", "method": {"name": "r²SCAN", "program": "dft", "known_error": "On oxides and halides in our tests, it missed measured formation enthalpies by 0.07 eV per atom and volumes by 1% on average. Its competing phases and elements may have used any of our builds. Put on one zero, their energies agreed within 0.13 meV per atom in nine of ten, but about one magnetic run in fifty ended in another state."}, "notes": ["A learned potential took the relaxation's first steps, and DFT finished it. No distortion of lower symmetry was looked for, except any that an order of spins or orbitals brings, so the crystal may be unstable against one.", "The hull is built from a list of measured and predicted phases of these elements, in the same method. Most of those were relaxed by a learned potential and then loosely by DFT, which in a few left the potential's cell as it was.", "In our tests the cohesive energies of 22 transition metals missed by 0.4 eV per atom on average, and a compound carries its elements' errors in proportion.", "A label such as Li1 counts that element's sites, in the structure's order.", "The formation energy is relative to bcc Rb, bcc Li, fcc Pd (ferromagnetic in r²SCAN, unlike the real metal; the moments lower that metal by about 10 meV per Pd atom) and O₂ molecules.", "Our list of phases has no other structure of this formula, so none was compared.", "In our tests on compounds of Rh, Ir, Pd, Pt or Au with oxygen or a halogen, the gap in r²SCAN was typically 30 to 50% narrower than HSE06's, which may itself be too wide."], "structure": {"cell": {"a": 7.146, "b": 7.573, "c": 12.159}, "sites": [["Rb", "4e", 0.2603, 0, 0], ["Li", "4g", 0, 0.3335, 0], ["Li", "8l", 0, 0.3513, 0.2682], ["Li", "16o", 0.232, 0.339, 0.1366], ["Pd", "2c", 0.5, 0.5, 0], ["Pd", "4i", 0, 0, 0.2408], ["O", "4f", 0.2131, 0.5, 0], ["O", "8l", 0, 0.1762, 0.3749], ["O", "8l", 0, 0.2037, 0.1338], ["O", "8m", 0.2856, 0, 0.2438]], "relaxed_in": "r²SCAN", "before_relaxation": {"source": "a guess, made by putting other elements into another crystal's structure, and relaxing or resizing it with learned potentials", "space_group": "Immm", "cell": {"a": 7.146, "b": 7.583, "c": 12.169}, "sites": [["Rb", "4e", 0.2612, 0, 0], ["Li", "4g", 0, 0.3341, 0], ["Li", "8l", 0, 0.3501, 0.2679], ["Li", "16o", 0.2331, 0.3403, 0.1363], ["Pd", "2c", 0.5, 0.5, 0], ["Pd", "4i", 0, 0, 0.2408], ["O", "4f", 0.2121, 0.5, 0], ["O", "8l", 0, 0.1762, 0.3754], ["O", "8l", 0, 0.2048, 0.1339], ["O", "8m", 0.2861, 0, 0.2445]]}}, "values": {"formation_energy_eV_per_atom": -1.617, "energy_above_hull_meV_per_atom": 7, "cohesive_energy_eV_per_atom": 3.91, "band_gap_eV": 1.53, "gap_is_direct": false, "least_direct_gap_eV": 1.6, "density_g_per_cm3": 4.09, "volume_Å3_per_atom": 9.97, "magnetic_order": "none", "dimensions_of_bonding": 3, "is_polar": false, "nearest_neighbours_Å": {"Li–O": 1.86, "Pd–O": 2.02, "Rb–O": 2.91}, "neighbours": {"Rb": "10 O (4 at 2.91, 2 at 2.97 and 4 at 3.36 Å) and 6 Li (4 at 3.06 and 2 at 3.14 Å) [2 more O at 3.80 Å]", "Li1 and Li3": "4 O at 1.90 to 2.07 Å [LiO₄, with angles of 92 to 144°]", "Li2": "4 O (1 at 1.86, 2 at 1.91 and 1 at 1.98 Å) [LiO₄ tetrahedron, angles 100 to 118°]", "Pd1 and Pd2": "6 O at 2.02 to 2.11 Å [PdO₆ octahedron, angles 79 to 100°]", "O1": "6 Li (2 at 1.98 and 4 at 2.07 Å) and 1 Pd at 2.05 Å", "O2": "3 Li (1 at 1.86 and 2 at 1.92 Å), 2 Pd at 2.02 and 2.11 Å and 2 Rb at 3.36 Å", "O3": "4 Li (1 at 1.90, 2 at 1.95 and 1 at 1.98 Å), 1 Pd at 2.02 Å and 2 Rb at 2.91 Å", "O4": "4 Li (2 at 1.90 and 2 at 1.91 Å), 1 Pd at 2.04 Å and 1 Rb at 2.97 Å"}, "shortest_distances_of_other_pairs_Å": {"Li–Li": 2.25, "Li–Pd": 2.68, "Pd–Pd": 3.15, "Rb–Rb": 3.43, "Rb–Pd": 3.47}, "lowest_mixture_of_other_formulas": [{"formula": "Li2O", "space_group": "Fm-3m", "share_of_atoms": 0.424, "formation_energy_eV_per_atom": -1.982, "structure_is_from": "the Materials Project"}, {"formula": "Li2PdO3", "space_group": "C2/m", "share_of_atoms": 0.424, "formation_energy_eV_per_atom": -1.443, "structure_is_from": "the Materials Project"}, {"formula": "Rb3Pd2O4", "space_group": "Cmcm", "share_of_atoms": 0.091, "formation_energy_eV_per_atom": -1.129, "structure_is_by_analogy": true}, {"formula": "Rb2O2", "space_group": "Immm", "share_of_atoms": 0.061, "formation_energy_eV_per_atom": -1.125, "structure_is_from": "the Materials Project"}], "energy_above_that_mixture_meV_per_atom": 7}, "notes_on_the_results": {"notes": ["Through its 4 O, Li1 shares edges with 5 Li, and corners with 6 Li (Li–O–Li 114 to 115°) and 4 Pd. Through its 4 O, Li2 shares edges with 3 Li and 1 Pd, and corners with 5 Li (Li–O–Li 90 to 119°) and 3 Pd. Through its 4 O, Li3 shares edges with 3 Li and 2 Pd, and corners with 7 Li (Li–O–Li 90 to 172°) and 1 Pd. Through its 6 O, Pd1 shares edges with 8 Li and 2 Pd, and corners with 8 Li. Through its 6 O, Pd2 shares edges with 6 Li and 1 Pd, and corners with 10 Li. That count leaves out Rb.", "The relaxed crystal is itself among the listed phases, one built by analogy with a form of Rb₂Li₁₄Pb₃O₁₄.", "No moments survive from a start with parallel spins.", "The band gap is indirect, from the zone-boundary point k = (0.5, 0.5, 0) to the zone-boundary point k = (0, 0.5, 0.5). The least direct gap lies at the zone-boundary point k = (0.5, 0.5, 0). Here k is in the reciprocal axes of the conventional cell."]}, "run_times": {"relaxation_and_ground_state": ["The learned potential PET-MAD, first guess at the structure, which DFT may not use (33 atoms): 13 s on 4 vCPUs (AMD EPYC).", "r²SCAN single point (33 atoms, 32 k-points, spin-polarised): 25 s on 4 vCPUs (Intel Xeon).", "r²SCAN single point (33 atoms, 135 k-points): 13 s on 16 vCPUs (Intel Xeon).", "r²SCAN relaxation (33 atoms, 32 k-points, 6 steps): 11 s on 16 vCPUs (Intel Xeon).", "r²SCAN single point with band energies, 2 runs (33 atoms, 32 k-points): 12 s (bands at 36 k-points) and 17 s (bands at 59 k-points) on 16 vCPUs (Intel Xeon).", "Together these used 17 vCPU-minutes."]}}